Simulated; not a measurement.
{"formula": "NaCeOsH6", "space_group": "F-43m", "property": "Mössbauer parameters", "of": {"nucleus": "189Os"}, "method": {"name": "r²SCAN", "program": "dft", "known_error": "In our tests its isomer shifts missed 5 measured ones by 0.18 mm/s on average, of a range of 5.3."}, "notes": ["The parameters are for atoms at rest. They are calculated with harder PAW data than usual. Velocities are for the γ ray of 36.2 keV.", "The hyperfine field rests on the calculated magnetic order, leaves out its orbital and dipolar parts, which can be as large, and isn't given as a value. It has hardly been tested at this nucleus, and may be several times off.", "The isomer shift is against a source of ¹⁸⁹Ir, from the density at the nucleus by a straight line that is fitted to the measured shifts of 5 sites. So few sites, none of them in an alloy, make the known error itself unsure, and three of them are complex ions, which we calculated in salts of our own choice.", "The values leave out spin–orbit coupling.", "The remaining notes are on the crystal's structure and ground state.", "r²SCAN leaves the 4f electron of trivalent Ce at the Fermi level, which can make an insulator a metal. A partly filled 4f shell has several states in r²SCAN, and a calculation can end in one that is up to 0.1 eV per atom above the lowest.", "r²SCAN can choose the wrong magnetic order, or give one to a crystal that really has none."], "caution": "The crystal's structure or ground state is in some doubt; see the notes after the results.", "structure": {"cell": {"a": 7.258}, "sites": [["Na", "4a", 0, 0, 0], ["Ce", "4b", 0.5, 0.5, 0.5], ["Os", "4c", 0.25, 0.25, 0.25], ["H", "24g", 0.0138, 0.25, 0.25]], "relaxed_in": "r²SCAN", "starting_structure": "a calculated one, made by putting other elements into a structure from the Materials Project or the Crystallography Open Database and relaxing it with the learned potential PET-OMat"}, "values": {"sites": {"Os": {"isomer_shift_mm_per_s": -0.02, "quadrupole_coupling_mm_per_s": 0, "contact_hyperfine_field_T": null}}}, "ground_state": {"method": "r²SCAN", "program": "dft", "energy_above_hull_meV_per_atom": 0, "magnetic_order": "ferromagnetic", "kind_of_order_is_decided_in_this_method": false}, "notes_on_the_results": {"notes": ["At Os the calculation gives a contact hyperfine field of +4.3 T, counted as positive along the crystal's net spin moment.", "By Löwdin's projections, Os's d orbitals hold 7.28 electrons. These counts move charge from anions to cations, so they compare only between sites with like neighbours, and to about 0.03 electron.", "The remaining notes are on the crystal's structure and ground state.", "The magnetic order is undecided, since the lowest states are too close to rank with confidence.", "The gap depends on the order: in r²SCAN and on the same k-points, another state, with opposed spins and no net moment, has a gap that is 0.05 eV wider.", "Beside the open 4f shell of trivalent Ce, the gap in r²SCAN usually opens at the 4f levels, and one of this size was typically a third of HSE06's in our tests."]}, "run_times": {"this_property": ["r²SCAN single point with electric field gradients (9 atoms, 8×8×8 k-mesh, spin-polarised, 800 eV cutoff): 74 s on 4 vCPUs (Intel Xeon).", "r²SCAN single point (9 atoms, 8×8×8 k-mesh, spin-polarised): 42 s on 4 vCPUs (Intel Xeon).", "Together these used 7.7 vCPU-minutes."]}}